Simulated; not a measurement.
{"formula": "K2CoF5", "space_group": "Pmmm", "property": "magnetic ground state among collinear orders", "method": {"name": "r²SCAN+U (U = 2.3 eV on Co)", "program": "dft", "known_error": "On oxides and halides with a U in our tests, it told rightly whether a magnet has a net moment or is an antiferromagnet in 158 of 184, missed measured ordered moments by 0.3 μB on average, and gave an order to 10 of 11 that really have none. Its competing phases and elements may have used any of our builds. Put on one zero, their energies agreed within 0.13 meV per atom in nine of ten, but about one magnetic run in fifty ended in another state."}, "notes": ["The moments are spins alone, and a site's is that within a sphere whose radius is about 0.4 of its atom's shortest bond.", "A label such as F2 counts that element's sites, in the structure's order.", "In our tests on five chlorides and bromides, the gap in r²SCAN with a U was up to 1.5 eV too narrow. We have tested no fluoride, whose gap may be several eV too narrow.", "With a U, an order of the d orbitals can distort a crystal far more than it really does."], "caution": "Some of these results are doubtful; see the notes after them.", "values": {"magnetic_order": "antiferromagnetic", "kind_of_order_is_decided_in_this_method": true, "net_moment_μB_per_formula_unit": 0.0, "site_moments_μB": {"Co": [3.11, -3.11], "F2": [0.13, -0.13]}, "list_of_orders": [{"order": "the ground state's order (spins opposed in all of the Co–Co pairs at 3.90 Å, all at 5.83 Å and all at 5.92 Å)", "energy_meV_per_magnetic_atom": -69}, {"order": "spins opposed in all of the Co–Co pairs at 3.90 Å, none at 5.83 Å and all at 5.92 Å", "energy_meV_per_magnetic_atom": -68}, {"order": "spins opposed in all of the Co–Co pairs at 3.90 Å, all at 5.83 Å and none at 5.92 Å", "energy_meV_per_magnetic_atom": -68}, {"order": "spins opposed in all of the Co–Co pairs at 3.90 Å, none at 5.83 Å and none at 5.92 Å", "energy_meV_per_magnetic_atom": -68}, {"order": "parallel spins", "energy_meV_per_magnetic_atom": 0}]}, "structure": {"cell": {"a": 3.887, "b": 5.837, "c": 5.928}, "sites": [["K", "1a", 0, 0, 0], ["K", "1g", 0, 0.5, 0.5], ["Co", "1d", 0.5, 0, 0.5], ["F", "1c", 0, 0, 0.5], ["F", "4v", 0.5, 0.2252, 0.2717]], "relaxed_in": "r²SCAN+U (U = 2.3 eV on Co)", "starting_structure": "a calculated one, made by putting other elements into a structure from the Materials Project or the Crystallography Open Database and relaxing it with the learned potential PET-OMat"}, "ground_state": {"method": "r²SCAN+U", "program": "dft", "energy_above_hull_meV_per_atom": 27}, "notes_on_the_results": {"notes": ["By their coarse meshes of k-points, the list's energies can be several meV off.", "The crystal's structure is within 0.1 Å of space group P4/mmm.", "The crystal's relaxation began in space group P4/mmm with 8 atoms in the primitive cell, and didn't keep that symmetry.", "The crystal lies 27 meV per atom above another structure of this formula, one built by analogy with a form of K₂FeF₅, in space group C2/m.", "Spins are opposed in all of the Co–Co pairs at 3.89 Å. The spins form alternating (111) layers, 2.8 Å apart. The pairs that F bridges at over 140° are Co–F–Co at 3.89 Å (180°), all opposed.", "This is the lowest state found from nine collinear starts. The list's distances and energies, per Co, are from rougher runs with fewer k-points, on the structure relaxed from parallel spins. With the two compared states relaxed and with the full k-points, this state lies 70 meV per Co below parallel spins. The list leaves out further states, from −1.0 up.", "The electrons with a U may settle in several states, and this is the lowest that a search found in this cell. The orbitals with a U have less symmetry than the starting structure, and the atoms were free to follow. A run that starts from free atoms' orbitals, with high parallel spins, ends instead in a metal. That lies 73 meV per atom above the lowest state that a search of the orbitals finds, with both on a starting guess that a learned potential had relaxed and DFT hadn't."]}}